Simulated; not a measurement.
{"what": "the Hf 4f and O 1s XPS lines at a defect", "defect": "a vacancy of O", "place": "3.5 Å into the amorphous HfO₂ from interface 2, the first interface of SiO₂ with HfO₂", "stack": "HfO₂/SiO₂ on Si(110)", "series": ["XPS lines: the O vacancy in a stack of HfO₂/SiO₂ on Si(110), by its depth at interface 2, the first interface of SiO₂ with HfO₂"], "model": "The clean cell has 290 atoms and is 10.9 × 11.5 Å in the plane. It repeats 15 Å of Si, 5 Å of amorphous SiO₂, 10 Å of amorphous HfO₂ and 5 Å of amorphous SiO₂, with no vacuum. The cell is a periodic stack of 15 Å of Si(110), at its own r²SCAN lattice in the plane, and 10 Å of amorphous HfO₂, of about 8.9 g/cm³, with 5 Å of amorphous SiO₂ between them on each side. The channel's two faces have 20 Si–O and 4 Si–H bonds. The film has just enough oxygen to close every shell. The learned potentials NEP89 and PET-MAD melted the film and cooled it over about 160 ps, with restraints that kept the faces' chosen bonds, the layers and a small dipole, and kept it from crystallising. It was chosen from several such quenches for a clean gap and a weak field in the channel, in r²SCAN. r²SCAN made and undid 24 defects in it, to let it settle, and relaxed its atoms and its period. A real interface has many local structures, and this is only one model.", "method": "XPS binding energies by ΔSCF in VASP 6.6.1, with plane waves to 420 eV and PAW potentials, in the screened hybrid HSE06, the meta-GGA r²SCAN and the GGA PBEsol, each self-consistent. A binding energy is the total energy with one core electron taken from one atom, less the ground state's, with the atoms held. The valence electrons relax about the hole. The hole is spherical and has no spin, and the other core electrons are frozen, so there are no multiplets, spin–orbit splittings, satellites or widths. The structures were relaxed beforehand in our DFT code's HSE06. The runs have the one k-point (¼, ¼, ¼). The electron leaves the cell, and the hole's periodic images are removed by this study's own solution of Komsa and Pasquarello's model, with the layers' calculated optical permittivities. That leaves a lone hole at its nearest interface, with the thick layer on each side going on for ever, and with any layer of under 8.5 Å between them as it is. No layer has free carriers. The defect has the lowest form that a search found near its site, from starts that were built by rule or proposed by learned potentials. It's named as it was built, and its bonds show what it became. Only a few of the added and near atoms have a hole. Most near ones were picked for a bond to an added atom or for the largest change of their potential in our DFT code, so they aren't typical. Each charge has the spin that a search for lower electronic states found in our DFT code, and keeps it with the hole. Of the charges that stayed at the defect, those given are up to three that HSE06 has lowest as the Fermi level crosses the gap of Si, with the one at its top, and the neutral one of a bare O vacancy. None under −4 was tried, and those over +4 only for some impurities and added protons. The defect's own images are removed by that model too, with static permittivities, and its cell is lined up with the clean stack at the far atoms. The PAW files are H, Hf_sv_GW, O and Si_GW. VASP's warning from BRMIX comes once, as a charged cell's run starts from neutral atoms' densities, and is harmless there. Where mixing didn't settle, a run went on by direct minimisation, and any error from FEXCP is that first try's.", "known_errors": "Against measurements, this study's HSE06 values (r²SCAN's at metals) were off on average by 0.32 eV (28.4%) in 55 shifts of atoms at interfaces or defects (with the right sign in 50 of the 51 of 0.3 eV or more), 0.33 eV (12.1%) in 16 shifts between layers (with the right sign in 16 of the 16 of 0.3 eV or more) and 0.42 eV (42% of a typical shift of 1 eV) in 38 lines counted from another element's or from a metal's Fermi level. Our marks are 25% with nine right signs in ten for each of the first two groups, and 0.5 eV for the third. By those, the first misses. Without GeO₂'s values, whose miss led us to change Ge's PAW file, the first group was 0.29 eV (26.6%) off, and the first misses. 49 more measured values have no calculated one. A measured peak's assignment to a bonding is itself often inferred, and some were measured on another shell, as Ga's and Ge's 3d. Of the shifts in the first two groups, O's 12 were 0.50 eV (32.1%) off. As a test of the frozen core, HSE06's shifts between gas molecules were set against all-electron ΔSCF in PySCF: Hf 4f was, on average over 3 shifts, 0.29 eV (21%) too large; O 1s was, on average over 15 shifts, 0.02 eV (1%) off. In r²SCAN, a cell of twice the area moved six shifts in three clean stacks by up to 0.04 eV (4% of a shift of 1 eV), and a 4 × 4 mesh of k-points by up to 0.01. A shift between two layers includes this model's interface dipole. Its error can only be judged from the band offsets, which have the functional's own error too. In our DFT code's HSE06 its barrier for holes from Si into amorphous SiO₂, as a mean over its interfaces, is 0.91 eV (20%) under the median of 4 laboratories' measurements. In our DFT code's HSE06 its barrier for holes from amorphous HfO₂ into amorphous SiO₂, as a mean over its interfaces, is 0.26 eV (25%) under the median of 2 laboratories' measurements. Over this study's defects the size checks average 0.02, 0.03 and 0.07 eV at charges 0, ±1 and ±2 (about 9, 3 and 6% of the initial-state changes), though far-reaching forms have none. At ±3 and ±4, where few have one, the correction for the defect's images averages 0.4 eV (25%). No higher charge has one, so those are the least sure. ", "notes": ["With the defect in charge +2, the defect has rebonded, and left the site at which it was built; O251 lies 1.7 Å from its own site in the clean stack; 4 bonds beyond the defect's own atoms have formed or broken, so the changes include a rearrangement of the stack.", "A hole and its periodic images can pull an empty level under the filled ones, and the lowest state then has electrons in that level, which sudden photoemission need not put there. Where that happened or was likely, or the run didn't settle, the value is instead that of the state which direct minimisation reaches from the ground state's orbitals, with no empty bands, of which VASP warns. That is so in HSE06, r²SCAN and PBEsol for Hf260 in the clean stack, Hf265 in the clean stack, Hf255 in the clean stack, Hf224 in the clean stack, Hf282 in the clean stack, Hf224 in charge +2 and Hf282 in charge +2, and in r²SCAN and PBEsol for O172 in charge +2.", "No value is given where a run didn't converge or gave no result. That is so in HSE06 for O251 in charge +2, and in HSE06, r²SCAN and PBEsol for Hf282 in charge 0.", "No value is given where the hole pulls an empty level under the filled ones, and draws electrons into it, which sudden photoemission need not do. That is so in r²SCAN and PBEsol for O251 in charge +2, and in HSE06, r²SCAN and PBEsol for Hf224 in charge 0."], "conventions": "A shift is positive where the binding energy is higher, and counts from a layer's mean line in the clean stack: Hf 4f from that of the amorphous HfO₂ and O 1s from that of the amorphous SiO₂ between interfaces 1 and 2. A mean line is that of the layer's regular inner atoms, with their mean initial state and the mean screening of up to three of them. A shift's initial-state part is that of the core's Kohn–Sham level in the ground state, and its final-state part is the rest, which comes from how the hole is screened. Each binding energy is calculated as a difference from the same line in a gas, and put on an absolute scale by the measured O 1s at 539.9 eV in H₂O (as given in Huang, J. Chem. Theory Comput., 20, 7990, 2024). A shift uses no measured value. The valence edge of Si is its bulk's, at the layer's middle in the clean stack, in each functional's own bands, and a crystal's includes spin–orbit coupling. Its distance from this cell's last filled level is our DFT code's, with r²SCAN's for PBEsol. A measurement from the Fermi level is higher by that level's height over the edge. An IAO charge is an atom's charge in our DFT code's intrinsic atomic orbitals, in HSE06, without the hole. Atoms keep their numbers in the clean stack. A depth counts from the plane that divides two layers, which an interface's own atoms can lie on either side of. Interface 1 is the upper (110) face of Si under SiO₂. Interface 2 is the first interface of SiO₂ with HfO₂. Interface 3 is the second interface of SiO₂ with HfO₂. Interface 4 is the lower (110) face of Si under SiO₂. Added atoms follow the last. A change is an atom's binding energy with the defect, less its own in the clean stack. Places in Å count from the defect's centre, with z across the layers. In the model of the images the defect is three Gaussian charges of either sign, at that centre and 4 Å above and below it, which add up to its own and are fitted to the far atoms' levels. A size check is what a cell of twice the area, relaxed again, would add to a line's initial-state part, going by the potential at that atom in our DFT code's HSE06. The values don't include it.", "mean_lines_of_the_clean_stack": [{"line": "O 1s", "layer": "amorphous SiO₂ between interfaces 1 and 2", "inner_atoms": 19, "of_which_a_hole_counts_in_the_mean": 3, "shift_eV": "the zero", "O 1s binding energy from the valence edge of Si, eV": {"HSE06": 531.88, "r²SCAN": 532.19, "PBEsol": 532.32}, "standard_deviation_of_their_initial_state_shifts_in_PBEsol_eV": 0.23, "slope_of_the_layer's_initial_state_shifts_along_z_in_PBEsol_eV_per_nm": 0.42, "part of the line that is screening by the other layers, in the continuum model, eV": -0.62}, {"line": "Hf 4f", "layer": "amorphous HfO₂", "inner_atoms": 14, "of_which_a_hole_counts_in_the_mean": 3, "shift_eV": "the zero", "Hf 4f binding energy from the valence edge of Si, less that of gaseous HfF₄ from the vacuum, eV": {"HSE06": -8.82, "r²SCAN": -8.5, "PBEsol": -8.36}, "standard_deviation_of_their_initial_state_shifts_in_PBEsol_eV": 0.22, "slope_of_the_layer's_initial_state_shifts_along_z_in_PBEsol_eV_per_nm": -0.18, "part of the line that is screening by the other layers, in the continuum model, eV": 0.01}, {"line": "O 1s", "layer": "amorphous HfO₂", "inner_atoms": 29, "of_which_a_hole_counts_in_the_mean": 3, "shift_eV": {"HSE06": -1.73, "r²SCAN": -1.76, "PBEsol": -1.64}, "O 1s binding energy from the valence edge of Si, eV": {"HSE06": 530.15, "r²SCAN": 530.42, "PBEsol": 530.68}, "standard_deviation_of_their_initial_state_shifts_in_PBEsol_eV": 0.32, "slope_of_the_layer's_initial_state_shifts_along_z_in_PBEsol_eV_per_nm": -0.18, "part of the line that is screening by the other layers, in the continuum model, eV": 0.01}, {"line": "O 1s", "layer": "amorphous SiO₂ between interfaces 3 and 4", "inner_atoms": 14, "of_which_a_hole_counts_in_the_mean": 3, "shift_eV": {"HSE06": -0.12, "r²SCAN": -0.11, "PBEsol": -0.07}, "O 1s binding energy from the valence edge of Si, eV": {"HSE06": 531.76, "r²SCAN": 532.08, "PBEsol": 532.25}, "standard_deviation_of_their_initial_state_shifts_in_PBEsol_eV": 0.2, "slope_of_the_layer's_initial_state_shifts_along_z_in_PBEsol_eV_per_nm": 0.2, "part of the line that is screening by the other layers, in the continuum model, eV": -0.55}], "the_same_atoms_in_the_clean_stack": [{"atom": "Hf224", "place": "3.2 Å into the amorphous HfO₂ from interface 2", "bonds_angstrom": {"O193": 1.971, "O187": 2.073, "O251": 2.1, "O172": 2.114, "O256": 2.141, "O270": 2.165}, "iao_charge": 1.52, "Hf 4f shift, eV": {"HSE06": -0.05, "r²SCAN": -0.05, "PBEsol": -0.06}, "parts_of_PBEsol's_shift_eV": {"initial_state": -0.08, "final_state": 0.02}}, {"atom": "O251", "place": "3.0 Å into the amorphous HfO₂ from interface 2", "bonds_angstrom": {"Hf282": 2.042, "Hf224": 2.1, "Hf186": 2.243}, "bond_angles_degrees": [98, 105, 143], "iao_charge": -0.8, "O 1s shift, eV": {"HSE06": -1.7, "r²SCAN": -1.74, "PBEsol": -1.62}, "parts_of_PBEsol's_shift_eV": {"initial_state": -0.35, "final_state": -1.27}}, {"atom": "Hf282", "place": "2.0 Å into the amorphous HfO₂ from interface 2", "bonds_angstrom": {"O177": 1.993, "O251": 2.042, "O267": 2.046, "O288": 2.178, "O170": 2.185, "O169": 2.214}, "iao_charge": 1.61, "Hf 4f shift, eV": {"HSE06": 0.52, "r²SCAN": 0.49, "PBEsol": 0.45}, "parts_of_PBEsol's_shift_eV": {"initial_state": 0.42, "final_state": 0.03}}, {"atom": "O172", "place": "1.4 Å into the amorphous HfO₂ from interface 2", "bonds_angstrom": {"Hf224": 2.114, "Hf227": 2.206, "Hf184": 2.208, "Hf241": 2.247}, "iao_charge": -0.81, "O 1s shift, eV": {"HSE06": -1.17, "r²SCAN": -1.25, "PBEsol": -1.14}, "parts_of_PBEsol's_shift_eV": {"initial_state": -0.02, "final_state": -1.12}}], "with_the_defect": [{"charge": "+2", "net_spin_moment_mu_B": 0, "Fermi levels at which our DFT code's HSE06 has it lowest of the charges that stayed at the defect, in eV over the valence edge of Si where that layer comes nearest, in a gap of 1.13 eV": [0.0, 1.13], "place": "3.5 Å into the amorphous HfO₂ from interface 2", "new_bonds_angstrom": {"O160–Hf282": 2.67, "O177–Hf216": 2.42, "O183–Hf224": 2.44, "O251–Hf260": 2.08}, "broken_bonds_angstrom": {"O183–Hf265": 3.04, "Hf186–O251": 4.03}, "atoms_with_a_hole": [{"atom": "Hf224", "which": "2.0 Å from the defect's centre", "place": "3.4 Å into the amorphous HfO₂ from interface 2", "bonds_angstrom": {"O193": 1.944, "O187": 2.041, "O251": 2.069, "O256": 2.079, "O172": 2.154, "O183": 2.438}, "iao_charge": 1.53, "Hf 4f shift, eV": {"HSE06": 0.59, "r²SCAN": 0.54, "PBEsol": 0.49}, "parts_of_PBEsol's_shift_eV": {"initial_state": 0.49, "final_state": 0.0}, "change_eV": {"HSE06": 0.64, "r²SCAN": 0.59, "PBEsol": 0.54}, "parts_of_PBEsol's_change_eV": {"initial_state": 0.57, "final_state": -0.03}, "size_check_eV": -0.05}, {"atom": "O251", "which": "1.3 Å from the defect's centre", "place": "3.4 Å into the amorphous HfO₂ from interface 2", "bonds_angstrom": {"Hf224": 2.069, "Hf260": 2.078, "Hf282": 2.187}, "bond_angles_degrees": [114, 114, 128], "iao_charge": -0.79, "size_check_eV": -0.03}, {"atom": "Hf282", "which": "3.4 Å from the defect's centre", "place": "2.3 Å into the amorphous HfO₂ from interface 2", "bonds_angstrom": {"O177": 2.045, "O267": 2.046, "O170": 2.119, "O169": 2.148, "O251": 2.187, "O288": 2.525, "O160": 2.671}, "iao_charge": 1.68, "Hf 4f shift, eV": {"HSE06": 1.41, "r²SCAN": 1.31, "PBEsol": 1.22}, "parts_of_PBEsol's_shift_eV": {"initial_state": 1.32, "final_state": -0.1}, "change_eV": {"HSE06": 0.89, "r²SCAN": 0.82, "PBEsol": 0.77}, "parts_of_PBEsol's_change_eV": {"initial_state": 0.9, "final_state": -0.13}, "size_check_eV": -0.11}, {"atom": "O172", "which": "2.2 Å from the defect's centre", "place": "1.7 Å into the amorphous HfO₂ from interface 2", "bonds_angstrom": {"Hf241": 2.11, "Hf224": 2.154, "Hf184": 2.169, "Hf227": 2.662}, "iao_charge": -0.83, "O 1s shift, eV": {"HSE06": -0.71, "r²SCAN": -0.82, "PBEsol": -0.76}, "parts_of_PBEsol's_shift_eV": {"initial_state": 0.45, "final_state": -1.21}, "change_eV": {"HSE06": 0.45, "r²SCAN": 0.44, "PBEsol": 0.38}, "parts_of_PBEsol's_change_eV": {"initial_state": 0.46, "final_state": -0.08}, "size_check_eV": -0.02}], "near_atoms_angstrom": {"O251": [0.73, 1.09, -0.12], "Hf260": [-0.51, 1.23, 1.53], "Hf224": [1.96, -0.57, -0.13], "O172": [0.67, -0.97, -1.81], "O183": [0.48, -2.03, 1.15], "O262": [-1.96, -0.23, 1.52], "O237": [-2.35, 0.5, -1.12], "Hf241": [-1.42, -1.05, -2.07], "O190": [-2.25, -1.88, -0.38], "O144": [0.46, -0.1, 2.94], "Hf195": [-1.48, -2.41, 1.4], "O211": [-1.65, 2.68, 0.66], "Hf282": [0.99, 2.97, -1.21], "O187": [2.92, -0.68, 1.67], "O160": [0.94, 2.99, 1.46], "O177": [-0.78, 2.64, -2.19], "O193": [3.45, 0.47, -0.83]}, "PBEsol's initial-state changes of the near atoms' lines, with no hole, eV": {"O251 1s": 0.76, "Hf260 4f": 0.48, "Hf224 4f": 0.57, "O172 1s": 0.46, "O183 1s": 0.63, "O262 1s": 0.37, "O237 1s": 0.31, "Hf241 4f": 0.27, "O190 1s": 0.52, "O144 1s": 0.33, "Hf195 4f": 0.59, "O211 1s": 0.35, "Hf282 4f": 0.9, "O187 1s": 0.29, "O160 1s": 0.39, "O177 1s": 0.64, "O193 1s": 0.67}}, {"charge": "0", "net_spin_moment_mu_B": 0, "Fermi levels at which our DFT code's HSE06 has it lowest of the charges that stayed at the defect, in eV over the valence edge of Si where that layer comes nearest, in a gap of 1.13 eV": "none", "place": "3.5 Å into the amorphous HfO₂ from interface 2", "new_bonds_angstrom": {"O177–Hf227": 2.43}, "atoms_with_a_hole": [{"atom": "Hf224", "which": "2.1 Å from the defect's centre", "place": "3.3 Å into the amorphous HfO₂ from interface 2", "bonds_angstrom": {"O193": 2.043, "O187": 2.1, "O172": 2.107, "O251": 2.115, "O256": 2.144, "Hf260": 3.389}, "iao_charge": 1.25, "size_check_eV": 0.03}, {"atom": "O251", "which": "2.9 Å from the defect's centre", "place": "2.9 Å into the amorphous HfO₂ from interface 2", "bonds_angstrom": {"Hf282": 2.013, "Hf224": 2.115, "Hf186": 2.213}, "bond_angles_degrees": [102, 106, 143], "iao_charge": -0.78, "O 1s shift, eV": {"HSE06": -1.83, "r²SCAN": -1.87, "PBEsol": -1.72}, "parts_of_PBEsol's_shift_eV": {"initial_state": -0.34, "final_state": -1.38}, "change_eV": {"HSE06": -0.13, "r²SCAN": -0.13, "PBEsol": -0.1}, "parts_of_PBEsol's_change_eV": {"initial_state": 0.01, "final_state": -0.11}, "size_check_eV": 0.1}, {"atom": "Hf282", "which": "4.0 Å from the defect's centre", "place": "1.9 Å into the amorphous HfO₂ from interface 2", "bonds_angstrom": {"O251": 2.013, "O267": 2.028, "O177": 2.062, "O170": 2.153, "O288": 2.169, "O169": 2.207}, "iao_charge": 1.61, "size_check_eV": 0.04}, {"atom": "O172", "which": "2.1 Å from the defect's centre", "place": "1.6 Å into the amorphous HfO₂ from interface 2", "bonds_angstrom": {"Hf224": 2.107, "Hf241": 2.197, "Hf184": 2.297, "Hf227": 2.346}, "iao_charge": -0.82, "O 1s shift, eV": {"HSE06": -1.07, "r²SCAN": -1.13, "PBEsol": -1.03}, "parts_of_PBEsol's_shift_eV": {"initial_state": 0.33, "final_state": -1.36}, "change_eV": {"HSE06": 0.1, "r²SCAN": 0.12, "PBEsol": 0.1}, "parts_of_PBEsol's_change_eV": {"initial_state": 0.35, "final_state": -0.25}, "size_check_eV": -0.02}], "near_atoms_angstrom": {"Hf260": [-0.56, 1.07, 1.54], "Hf224": [2.03, -0.25, -0.2], "O172": [0.82, -0.61, -1.89], "Hf241": [-1.36, -0.89, -1.97], "O262": [-2.09, -0.31, 1.64], "O237": [-2.5, 0.55, -1.13], "O190": [-2.19, -1.85, -0.37], "O251": [2.23, 1.83, -0.56], "O144": [0.34, -0.34, 2.98], "O183": [0.42, -2.73, 1.38], "O211": [-1.7, 2.56, 0.61], "Hf195": [-1.54, -2.51, 1.41], "O160": [0.76, 2.76, 1.57], "O187": [2.82, -0.77, 1.67], "O256": [2.39, -2.33, -0.56], "O177": [-0.06, 2.43, -2.66], "O140": [-0.98, 0.41, -3.62], "Hf282": [1.4, 3.37, -1.55]}, "PBEsol's initial-state changes of the near atoms' lines, with no hole, eV": {"Hf260 4f": -0.08, "Hf224 4f": -0.01, "O172 1s": 0.35, "Hf241 4f": -0.11, "O262 1s": 0.08, "O237 1s": 0.09, "O190 1s": -0.05, "O251 1s": 0.01, "O144 1s": -0.04, "O183 1s": 0.03, "O211 1s": 0.03, "Hf195 4f": 0.01, "O160 1s": -0.01, "O187 1s": -0.1, "O256 1s": -0.05, "O177 1s": 0.5, "O140 1s": -0.18}}], "agreement_of_the_functionals_on_the_changes": {"margin": 0.1, "all methods": {"on_each_atom's_sign": {"agree": 3, "disagree": 0, "too_close_to_tell": 2}, "on_each_pair's_order": {"agree": 10, "disagree": 0}}, "r²SCAN against HSE06": {"on_each_atom's_sign": {"agree": 4, "disagree": 0, "too_close_to_tell": 1}, "on_each_pair's_order": {"agree": 10, "disagree": 0}, "mean_difference": -0.022, "mean_absolute_difference_as_percent_of_the_mean_size": 6.8, "mean_absolute_difference_in_changes_between_atoms_as_percent_of_their_mean_size": 8.9}, "PBEsol against HSE06": {"on_each_atom's_sign": {"agree": 3, "disagree": 0, "too_close_to_tell": 2}, "on_each_pair's_order": {"agree": 10, "disagree": 0}, "mean_difference": -0.052, "mean_absolute_difference_as_percent_of_the_mean_size": 14.5, "mean_absolute_difference_in_changes_between_atoms_as_percent_of_their_mean_size": 15.5}}, "median minutes for one hole on 32 CPUs, with each functional starting from the last one's orbitals": {"PBEsol": 9.3, "r²SCAN": 9.3, "HSE06": 63.2}, "run_times": ["single points of the ground state in VASP, in PBEsol, then r²SCAN, then HSE06, 3 runs (289 to 290 atoms): 3,541 to 7,327 s each on 32 vCPUs (AMD EPYC, Intel Xeon).", "single points with a core hole in VASP, in PBEsol, then r²SCAN, then HSE06, 15 runs (289 to 290 atoms): 3,785 to 14,072 s each on 32 vCPUs (AMD EPYC, Intel Xeon).", "single points with a core hole and no empty bands in VASP, from PBEsol's ground state, in PBEsol, then r²SCAN, then HSE06, 8 runs (289 to 290 atoms): 10,421 to 26,907 s each on 32 vCPUs (AMD EPYC, Intel Xeon).", "single points with a core hole and no empty bands in VASP, from PBEsol's ground state, in PBEsol, then r²SCAN, 2 runs (289 atoms): 1,100 to 2,273 s each on 32 vCPUs (AMD EPYC)."]}